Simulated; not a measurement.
{"formula": "InPSeS3", "space_group": "P1", "property": "Pockels effect", "method": {"name": "r²SCAN perturbation theory for χ⁽²⁾, the Raman tensors and the Born charges, and r²SCAN+rVV10 finite displacements for the vibrations at Γ, in a clamped cell at 0 K and at low optical frequency", "program": "The DFT code, with our own scripts for combining those by Veithen, Gonze and Ghosez's formula", "known_error": "In our tests on ten bulk crystals with gaps over 1.5 eV in r²SCAN, a main entry was typically 16% from the measured one and 0.6 to 1.3 times it, but three or four times off against films of AlN and GaN, and other entries were rougher."}, "notes": ["r is in Voigt's notation, with x along a, y along b and z normal to both. Symmetry gives the entries that aren't listed, and all change sign in the inverted crystal.", "Each largest value is over all polarisations of the light and directions of the field. The field's sense, which isn't given, is the one that makes r positive, and its parts' signs follow that.", "A field E changes the refractive index n by −n³rE/2.", "The electrons' and the ions' parts are given for the six largest entries only.", "The remaining notes are on the crystal's structure and ground state.", "The gap in r²SCAN+rVV10 is typically 20 to 30% too narrow, by our tests."], "structure": {"cell": {"a": 5.692, "b": 5.763, "c": 6.046, "alpha": 117.24, "beta": 117.59, "gamma": 90.48}, "sites": [["In", "1a", 0, 0, 0], ["P", "1a", 0.2583, 0.7604, 0.5043], ["Se", "1a", 0.8713, 0.4353, 0.2512], ["S", "1a", 0.1811, 0.1072, 0.7406], ["S", "1a", 0.3733, 0.835, 0.2628], ["S", "1a", 0.5641, 0.6363, 0.7363]], "relaxed_in": "r²SCAN+rVV10", "starting_structure": "a calculated one from the Open Quantum Materials Database"}, "values": {"largest_r_pm_per_V": 8.79, "largest_n3r_pm_per_V": 124, "largest_n3r_over_the_permittivity_along_the_field_pm_per_V": 13.9, "of_the_largest_r": {"light_polarised": "at θ = 53° from z and φ = 25° from x", "field": "at θ = 55° from z and φ = 27° from x", "electrons_part_pm_per_V": 6.39, "ions_part_pm_per_V": 2.4, "clamped_permittivity_along_the_field": 9.27, "vibrations_that_give_most": [{"frequency_cm-1": 87, "part_pm_per_V": 0.98, "kinetic_energy": "77% on S and 15% on In"}, {"frequency_cm-1": 67, "part_pm_per_V": 0.79, "kinetic_energy": "55% on Se, 23% on S and 21% on In"}, {"frequency_cm-1": 172, "part_pm_per_V": 0.44, "kinetic_energy": "46% on S, 32% on In and 18% on P"}]}, "of_the_largest_n3r_over_the_permittivity": {"light_polarised": "at θ = 48° from z and φ = 22° from x", "field": "at θ = 70° from z and φ = 30° from x", "refractive_index": 2.423, "r_pm_per_V": 8.52, "electrons_part_pm_per_V": 6.12, "ions_part_pm_per_V": 2.4, "clamped_permittivity_along_the_field": 8.72, "vibrations_that_give_most": [{"frequency_cm-1": 67, "part_pm_per_V": 1.25, "kinetic_energy": "55% on Se, 23% on S and 21% on In"}, {"frequency_cm-1": 87, "part_pm_per_V": 0.97, "kinetic_energy": "77% on S and 15% on In"}]}, "r_pm_per_V": {"r52": 4.83, "r41": 4.74, "r63": 4.44, "r13": 4.23, "r23": -4.21, "r51": 4.19, "r42": -3.55, "r43": 1.21, "r32": 1.16, "r22": 1.16, "r11": 0.98, "r53": 0.59, "r61": 0.48, "r33": 0.43, "r21": -0.42, "r31": 0.32, "r62": -0.21, "r12": 0.11}, "electrons_parts_pm_per_V": {"r52": 3.2, "r41": 3.29, "r63": 3.39, "r13": 3.42, "r23": -3.36, "r51": 3.26}, "ions_parts_pm_per_V": {"r52": 1.63, "r41": 1.45, "r63": 1.05, "r13": 0.82, "r23": -0.86, "r51": 0.93}, "refractive_indices_for_light_polarised": {"at θ = 64° from z and φ = −130° from x": 2.33, "at θ = 79° from z and φ = 135° from x": 2.353, "at θ = 29° from z and φ = 23° from x": 2.435}}, "ground_state": {"method": "r²SCAN+rVV10", "program": "dft", "energy_above_hull_meV_per_atom": 26, "magnetic_order": "none"}, "notes_on_the_results": {"notes": ["The electrons' response keeps r²SCAN's own gap, which is about 2.5 eV on its k-mesh, though a mesh can miss the band edges. The cell is clamped, as above its acoustic resonances, so the part that a piezoelectric strain adds is left out.", "The product n³r is largest for about the same light and field as r."]}, "run_times": {"this_property": ["r²SCAN DFPT Raman tensors and χ⁽²⁾ with their ground state (6 atoms, 4×4×4 k-mesh, further k-points of its own for the field's response): 5.8 min on 16 vCPUs (Intel Xeon).", "r²SCAN+rVV10 finite-difference Γ-point phonons with their ground state (6 atoms, 5×5×5 k-mesh): 2.1 min on 16 vCPUs (Intel Xeon).", "r²SCAN DFPT permittivity and Born charges with their ground state (6 atoms, 5×5×5 k-mesh, further k-points of its own for the field's response): 13 s on 16 vCPUs (AMD EPYC).", "Together these used 2.2 vCPU-hours."]}}